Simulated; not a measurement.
{"formula": "Pd3Au2Sb", "space_group": "Cmmm", "property": "relaxed structure and formation energy", "method": {"name": "r²SCAN", "program": "dft", "known_error": "On alloys and other crystals with few anions or none in our tests, it missed measured formation enthalpies by 0.05 eV per atom and volumes by 1.5% on average. Its competing phases and elements may have used any of our builds. Put on one zero, their energies agreed within 0.13 meV per atom in nine of ten, but about one magnetic run in fifty ended in another state."}, "notes": ["A learned potential took the relaxation's first steps, and DFT finished it. No distortion of lower symmetry was looked for, except any that an order of spins or orbitals brings, so the crystal may be unstable against one.", "The values with spin–orbit coupling rest on a further run, with no atom moved. All the others leave it out.", "The hull is built from a list of measured and predicted phases of these elements, in the same method. Most of those were relaxed by a learned potential and then loosely by DFT, which in a few left the potential's cell as it was.", "In our tests the cohesive energies of 22 transition metals missed by 0.4 eV per atom on average, and a compound carries its elements' errors in proportion.", "The states at the Fermi level are averaged over about 0.1 eV.", "A label such as Pd1 counts that element's sites, in the structure's order.", "The formation energy is relative to fcc Pd (ferromagnetic in r²SCAN, unlike the real metal; the moments lower that metal by about 10 meV per Pd atom), fcc Au and rhombohedral Sb.", "Our list of phases has no other structure of this formula, so none was compared."], "structure": {"cell": {"a": 4.267, "b": 12.577, "c": 3.773}, "sites": [["Pd", "2a", 0, 0, 0], ["Pd", "4i", 0, 0.343, 0], ["Au", "4j", 0, 0.1752, 0.5], ["Sb", "2c", 0.5, 0, 0.5]], "relaxed_in": "r²SCAN", "before_relaxation": {"source": "a calculated one from the Alexandria database", "space_group": "Cmmm", "cell": {"a": 4.294, "b": 12.659, "c": 3.823}, "sites": [["Pd", "2a", 0, 0, 0], ["Pd", "4i", 0, 0.3416, 0], ["Au", "4j", 0, 0.1741, 0.5], ["Sb", "2c", 0.5, 0, 0.5]]}}, "values": {"formation_energy_eV_per_atom": -0.224, "energy_above_hull_meV_per_atom": 73, "cohesive_energy_eV_per_atom": 3.84, "band_gap_eV": 0.0, "states_at_fermi_level_per_eV_per_atom": 0.5, "unenhanced_sommerfeld_coefficient_mJ_per_K2_per_mol_of_atoms": 1.18, "density_g_per_cm3": 13.7, "volume_Å3_per_atom": 16.87, "magnetic_order": "none", "formation_energy_with_spin_orbit_eV_per_atom": -0.22, "band_gap_with_spin_orbit_eV": 0.0, "states_at_fermi_level_with_spin_orbit_per_eV_per_atom": 0.51, "dimensions_of_bonding": 3, "is_polar": false, "nearest_neighbours_Å": {"Pd–Sb": 2.73, "Pd–Au": 2.83}, "neighbours": {"Pd1": "4 Sb at 2.85 Å, 4 Au at 2.90 Å and 4 Pd at 2.91 Å [cuboctahedron]", "Pd2": "2 Sb at 2.73 Å, 6 Au (2 at 2.83 and 4 at 2.86 Å) and 4 Pd (2 at 2.91 and 2 at 3.17 Å) [cuboctahedron]", "Au": "8 Pd (2 at 2.83, 4 at 2.86 and 2 at 2.90 Å), 2 Au at 2.85 Å and 2 Sb at 3.07 Å [cuboctahedron]", "Sb": "8 Pd (4 at 2.73 and 4 at 2.85 Å) and 4 Au at 3.07 Å [cuboctahedron]"}, "shortest_distances_of_other_pairs_Å": {"Sb–Sb": 3.77}, "lowest_mixture_of_other_formulas": [{"formula": "Pd8Sb3", "space_group": "R-3c", "share_of_atoms": 0.611, "formation_energy_eV_per_atom": -0.45, "structure_is_from": "the Materials Project"}, {"formula": "PdAu5", "space_group": "Cmmm", "share_of_atoms": 0.222, "formation_energy_eV_per_atom": -0.064, "structure_is_from": "Alexandria"}, {"formula": "PdAu8", "space_group": "I4/mmm", "share_of_atoms": 0.167, "formation_energy_eV_per_atom": -0.044, "structure_is_from": "OQMD"}], "energy_above_that_mixture_meV_per_atom": 73}, "notes_on_the_results": {"notes": ["No lower state came from starting with parallel spins."]}, "run_times": {"relaxation_and_ground_state": ["The learned potential PET-MAD, first guess at the structure, which DFT may not use (6 atoms): 12 s on 4 vCPUs (AMD EPYC).", "r²SCAN single point, 5 runs (6 atoms): from 10 s (120 k-points, spin-polarised) to 24 s (336 k-points, spin-polarised, light settings) on 4 vCPUs (Intel Xeon), summing to 81 s.", "r²SCAN relaxation (6 atoms, 378 k-points, 7 steps): 34 s on 4 vCPUs (Intel Xeon).", "r²SCAN single point with band energies (6 atoms, 448 k-points, bands at 352 k-points): 13 s on 16 vCPUs (Intel Xeon).", "r²SCAN single point with density of states (6 atoms, 192 k-points, 1,536-point k-mesh for the density of states): 27 s on 4 vCPUs (Intel Xeon).", "r²SCAN+SOC single point with density of states (6 atoms, 192 k-points, 1,536-point k-mesh for the density of states): 18 s on 16 vCPUs (AMD EPYC).", "Together these used 19 vCPU-minutes."]}}